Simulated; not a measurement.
{"formula": "Sr2AgRuO6", "space_group": "R3", "property": "lattice thermal conductivity", "of": {"temperature_K": 600}, "method": {"name": "the phonons' Boltzmann equation with three-phonon, four-phonon and isotope scattering but none by electrons or spins, and wave-like tunnelling between branches, on forces from r²SCAN", "program": "The DFT code, phono3py 4.13 and FourPhonon 1.3, with our own scripts for the force constants", "known_error": "In our tests near 300 K, some in PBEsol, crystals that were too anharmonic for this method or had imaginary modes came out at 0.3 to 4 times the measured value."}, "notes": ["The crystal is taken as perfectly ordered, and any mixing of its elements on one kind of site, as in a solid solution, would usually lower the conductivity, and greatly if their masses differ widely.", "The forces are those of the ferrimagnetic state that was calculated, at 0 K. Heat that the spins carry is left out, and so is their scattering of phonons. That scattering would lower the lattice's part, above all where the spins are disordered. In our test at 300 K, MnF₂, MnO and MnTe, and NiO and Fe₂O₃ with a U, came out at 0.7 to 1.4 times their measured conductivities, but Cr₂O₃ at 3.4 times.", "Wavevectors q are in the reciprocal axes of the conventional cell.", "The remaining notes are on the crystal's structure and ground state.", "r²SCAN can choose the wrong magnetic order, or give one to a crystal that really has none."], "caution": "Some of these results are doubtful; see the notes after them.", "structure": {"cell": {"a": 5.796, "c": 13.63}, "sites": [["Ag", "3a", 0, 0, 0], ["Sr", "3a", 0, 0, 0.2524], ["Sr", "3a", 0, 0, 0.7505], ["Ru", "3a", 0, 0, 0.5062], ["O", "9b", 0.0428, 0.6025, 0.2634], ["O", "9b", 0.1087, 0.353, 0.1032]], "relaxed_in": "r²SCAN", "starting_structure": "a calculated one from the Alexandria database"}, "values": {"conductivity_W_per_m_K": null}, "ground_state": {"method": "r²SCAN", "program": "dft", "energy_above_hull_meV_per_atom": 71, "magnetic_order": "ferrimagnetic"}, "notes_on_the_results": {"notes": ["The conductivity isn't settled, since at 600 K the calculated widths of its phonons are on average 26.2% of their frequencies, counting none as over 100%, and we trust this perturbation theory only up to 8%. The fitted force constants give no imaginary phonon.", "The solution itself came to 0.99 W/(m K), as a mean over directions. That and the figures below may be far off, and count as no values. In our tests, crystals that were too anharmonic mostly came out at 0.4 to 0.9 times their measured conductivities, but CuI at 4 times. The force constants were fitted to the forces in 142 randomly displaced supercells, without the long-range forces of Born charges, for which the crystal's gap in r²SCAN is too narrow.", "By direction, the solution came to 1.02 W/(m K) in the plane of a and b, and 0.92 along c.", "The heat capacity is 2.99 MJ/(m³ K). In displacements as large as classical thermal motion's, the cubic forces are 30% of the harmonic ones. The strongest bonds set that figure, which says little of a loosely held atom. Over all the modes, most of which carry little heat, the phonons' widths are on average 26.2% of their frequencies. Four-phonon collisions make 29% of the scattering of those that carry the heat.", "Half of the heat is carried by phonons below 44 cm⁻¹, and nine tenths below 197, in a spectrum that reaches 634 and whose widest gap runs from 530 to 562. Half is carried by free paths of over 3.1 nm, in modes that hold 0.47% of the heat capacity. Half is carried by phonons that are faster than 2.1 km/s, and half by those that live longer than 1.1 ps. These medians follow whichever modes still carry the heat, so more scattering can raise them.", "By frequency, in steps of 50 cm⁻¹ from zero, the shares of the heat are 58, 22, 7, 3, 2, 0, 2, 0 and 1%, with 5% above 450. By branch, counted from the lowest at each wavevector, the first 6 carry 20, 22, 33, 2, 2 and 2%, and the other 24 together 19%.", "These are the 8 modes with the largest shares of the heat on this mesh of 1,215 wavevectors, each with its number of equivalent wavevectors, its frequency, speed and lifetime, and their joint share: branch 3 at q = (1/9, 0, 0), ×6, 39 cm⁻¹, 5.1 km/s, 3.0 ps, 8.4%; branch 3 at q = (0, 1/9, 1/5), ×6, 43 cm⁻¹, 4.7 km/s, 2.3 ps, 4.6%; branch 3 at q = (0, 0, 1/5), ×2, 23 cm⁻¹, 4.8 km/s, 8.3 ps, 4.4%; branch 3 at q = (1/9, 0, 1/5), ×6, 44 cm⁻¹, 4.7 km/s, 2.0 ps, 3.9%; branch 1 at q = (1/9, 0, 0), ×6, 12 cm⁻¹, 2.3 km/s, 4.7 ps, 2.8%; branch 1 at q = (0, 1/9, 1/5), ×6, 19 cm⁻¹, 2.6 km/s, 4.2 ps, 2.4%; branch 2 at q = (1/9, 0, 0), ×6, 18 cm⁻¹, 2.0 km/s, 4.8 ps, 2.2%; branch 2 at q = (0, 1/9, 1/5), ×6, 23 cm⁻¹, 2.2 km/s, 4.1 ps, 1.8%. The modes nearest Γ also stand for the longer waves that the mesh misses, so their shares, and those of the lowest frequencies, depend on the mesh. The four-phonon rates are sampled at random, so the lifetime and share of a mode that is scattered mostly that way can be far off.", "It would be 12% higher without four-phonon scattering, the same with one isotope of each element, and the same by relaxation times, which treat every collision as resisting the flow. Tunnelling between modes gives 71% of it, or 0.70 W/(m K), which is left out of the shares of the heat above. Our own correction for the longest sound waves, which phono3py's mesh samples poorly, gives 4% of the conductivity. In grains of 100 nm, whose walls scatter every phonon, it is 0.97 W/(m K), or 98% as much. That includes 0.70 W/(m K) of tunnelling, which was calculated again with the walls' scattering added to the modes' widths. Of the heat in those grains, tunnelling aside, half is carried below 44 cm⁻¹ and nine tenths below 210, and the lowest three branches carry 73%. With tunnelling, the conductivity within such a grain is 1.00 W/(m K) along a, 1.00 along b and 0.90 along c. Tunnelling isn't calculated again for the mean values without four-phonon scattering and with one isotope of each element, but is held at 0.70 W/(m K).", "By the fitted force constants, the lowest optical mode at Γ is 103 cm⁻¹, with 69% of its kinetic energy on O (55% on O2 and 13% on O1) and 25% on Sr (15% on Sr1); and the lowest mode of the waves that double the cell, at q = (1/2, 0, 1/2), is 43 cm⁻¹, moving the atoms mostly perpendicular to c, with 52% of its kinetic energy on Sr (30% on Sr2 and 21% on Sr1), 25% on O (14% on O1 and 10% on O2) and 21% on Ag. A mode can be low because its atoms are heavy, so these shares needn't show which atom is held most loosely.", "At 600 K its phonons are strongly damped. Heat then also shifts their frequencies, which is left out, and can change the value by a third or more.", "As calculated, the crystal has no gap, or one of under 0.1 eV. Heat that electrons carry, which is most of a good metal's, is left out, and so is their scattering of phonons. An element's sites are numbered in the order in which the structure lists them.", "A separate calculation of its harmonic spectrum, by frozen waves, found no imaginary mode at its own wavevectors.", "The remaining notes are on the crystal's structure and ground state.", "Without a U, the gap in r²SCAN of a compound with moments on an open d shell can be several times too narrow.", "The ground state leaves out spin–orbit coupling, which is strong on Ru, and can change or remove the moments, and with them the order and any gap."]}, "run_times": {"this_property": ["Drawing of randomly displaced supercells: 1 s on 4 vCPUs (AMD EPYC).", "r²SCAN single point, 146 runs (spin-polarised): from 24 s (30 atoms, 45 k-points) to 3.0 min (50 atoms, 50 k-points) on 16 vCPUs (Intel Xeon), summing to 2.4 h.", "phono3py and FourPhonon, phonon Boltzmann transport with three-phonon scattering and randomly sampled four-phonon processes, after a fit of force constants to given forces (10 atoms, 1,215 three-phonon q-points): 5.2 min on 16 vCPUs (Intel Xeon).", "Together these used 40 vCPU-hours."]}}